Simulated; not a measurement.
{"formula": "Ca2Mg2As2O", "space_group": "I4/mmm", "property": "Bader charges", "method": {"name": "r²SCAN, with Bader's analysis of the density", "program": "our DFT code", "known_error": "In our tests on over 100 crystals, our DFT code's and VASP's mean charges of an element differed by 0.01 e in the median, and by about 0.3 e at most, in perchlorates, where our DFT code's match a calculation with all the electrons."}, "notes": ["A Bader charge is not an oxidation state: in a salt it's usually smaller, and in an alloy it also counts how the atoms share the space.", "Our own script averages the atoms' charges, and gives any maximum of the density on a bond between two like atoms of a non-metal or metalloid to those atoms.", "The remaining notes are on the crystal's structure and ground state.", "The gap in r²SCAN is typically 20 to 30% too narrow, by our tests."], "structure": {"cell": {"a": 4.208, "c": 14.993}, "sites": [["Ca", "4e", 0, 0, 0.1655], ["Mg", "4c", 0, 0.5, 0], ["As", "4e", 0, 0, 0.3698], ["O", "2a", 0, 0, 0]], "relaxed_in": "r²SCAN", "starting_structure": "a calculated one, made by putting other elements into a structure from the Materials Project or the Crystallography Open Database and relaxing it with the learned potential PET-OMat"}, "values": {"mean_charges_e": {"Ca": 1.43, "Mg": 1.67, "As": -2.23, "O": -1.75}, "mean_basin_volumes_Å3": {"Ca": 13.8, "Mg": 5.5, "As": 39.3, "O": 15.4}}, "ground_state": {"method": "r²SCAN", "program": "our DFT code", "energy_above_hull_meV_per_atom": 12, "magnetic_order": "none"}, "run_times": {"this_property": ["Our DFT code, r²SCAN single point with Bader charges (7 atoms, 400 k-points): 10 s on 4 vCPUs (AMD EPYC)."]}}